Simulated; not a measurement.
{"formula": "C13H18ClNO", "space_group": "P-1", "property": "Bader charges", "method": {"name": "r²SCAN+rVV10, with Bader's analysis of the density", "program": "our DFT code", "known_error": "In our tests on over 100 crystals, our DFT code's and VASP's mean charges of an element differed by 0.01 e in the median, and by about 0.3 e at most, in perchlorates, where our DFT code's match a calculation with all the electrons."}, "notes": ["Sites are numbered by element in the order of the structure's list, and are given only where an element's atoms differ by 0.05 e or more.", "A Bader charge is not an oxidation state: in a salt it's usually smaller, and in an alloy it also counts how the atoms share the space.", "Our own script averages the atoms' charges, and gives any maximum of the density on a bond between two like atoms of a non-metal or metalloid to those atoms.", "The remaining notes are on the crystal's structure and ground state.", "In a crystal of molecules, the gap in r²SCAN+rVV10 was typically 35 to 45% narrower than by G₀W₀ in our tests."], "structure": {"cell": {"a": 6.58, "b": 9.114, "c": 9.996, "alpha": 94.1, "beta": 97.48, "gamma": 93.25}, "sites": [["C", "2i", 0.0523, 0.0448, 0.2514], ["C", "2i", 0.0654, 0.3287, 0.9791], ["C", "2i", 0.109, 0.2808, 0.7356], ["C", "2i", 0.1274, 0.4159, 0.6796], ["C", "2i", 0.1733, 0.0014, 0.7388], ["C", "2i", 0.1971, 0.1543, 0.6853], ["C", "2i", 0.2387, 0.4315, 0.5724], ["C", "2i", 0.252, 0.8825, 0.6453], ["C", "2i", 0.2985, -0.0014, 0.8792], ["C", "2i", 0.2946, 0.3673, 0.0072], ["C", "2i", 0.3136, 0.1764, 0.58], ["C", "2i", 0.3343, 0.3107, 0.5239], ["C", "2i", 0.3839, 0.344, 0.1514], ["H", "2i", 0.0644, 0.1625, 0.2381], ["H", "2i", 0.0541, 0.5081, 0.7234], ["H", "2i", 0.1073, 0.9872, 0.1653], ["H", "2i", 0.1528, 0.0247, 0.3431], ["H", "2i", 0.2414, 0.0724, 0.9545], ["H", "2i", 0.1719, 0.877, 0.5418], ["H", "2i", 0.2506, 0.5361, 0.5278], ["H", "2i", 0.2251, 0.7759, 0.6855], ["H", "2i", 0.2863, 0.8871, 0.9123], ["H", "2i", 0.3011, 0.4028, 0.2238], ["H", "2i", 0.3099, 0.4843, 0.9889], ["H", "2i", 0.3762, 0.2272, 0.1694], ["H", "2i", 0.3764, 0.3084, 0.9343], ["H", "2i", 0.3898, 0.0849, 0.5388], ["H", "2i", 0.424, 0.3196, 0.4409], ["H", "2i", 0.4604, 0.0307, 0.8769], ["H", "2i", 0.4171, 0.8994, 0.6426], ["H", "2i", 0.4551, 0.6152, 0.8302], ["O", "2i", 0.049, 0.6564, 0.9348], ["N", "2i", 0.006, 0.7231, 0.1524], ["Cl", "2i", 0.2702, 0.7297, 0.1985]], "relaxed_in": "r²SCAN+rVV10", "starting_structure": "a measured one from the Crystallography Open Database"}, "values": {"mean_charges_e": {"C": 0.13, "H": 0.03, "O": -1.23, "N": -1.02, "Cl": 0.04}, "charges_of_unlike_sites_e": {"C1": -0.03, "C2": 1.48, "C3": 0.34, "C4": -0.03, "C5": 0.1, "C6": -0.01, "C7": -0.03, "C8": -0.02, "C9": -0.03, "C10": 0.0, "C11": -0.04, "C12": -0.03, "C13": -0.01, "H1": 0.03, "H2": 0.1, "H3": 0.01, "H4": 0.0, "H5": 0.0, "H6": 0.01, "H7": 0.06, "H8": 0.02, "H9": 0.04, "H10": 0.02, "H11": 0.08, "H12": 0.01, "H13": 0.04, "H14": 0.04, "H15": 0.05, "H16": 0.01, "H17": -0.01, "H18": 0.02}, "mean_basin_volumes_Å3": {"C": 9.4, "H": 6.5, "O": 16.9, "N": 10.0, "Cl": 28.3}}, "ground_state": {"method": "r²SCAN+rVV10", "program": "our DFT code", "energy_above_hull_meV_per_atom": 194, "magnetic_order": "none"}, "notes_on_the_results": {"notes": ["The remaining notes are on the crystal's structure and ground state.", "Its volume ends 7% smaller than in the measured structure from which it began. The calculation leaves out thermal and zero-point expansion."]}, "run_times": {"this_property": ["Our DFT code, r²SCAN+rVV10 single point with Bader charges (68 atoms, 72 k-points): 44 s on 16 vCPUs (Intel Xeon)."]}}